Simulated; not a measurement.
{"formula": "MnC4N6", "space_group": "P4_2/mnm", "property": "phonon spectrum", "method": {"name": "harmonic phonons by finite displacements in r²SCAN", "program": "The DFT code for the forces and phonopy 4.13 for the interpolation, with our own scripts for the force constants and sums", "known_error": "In our tests of r²SCAN on magnetic insulators, mostly with a U, the highest optical frequency at Γ, without any longitudinal shift, was typically 1% from the measured one and at worst 35% (17 crystals), and the entropy, which lacks the spins' part, up to 22% too low (4)."}, "notes": ["The force constants are from frozen waves at 6 distinct wavevectors, on a superlattice that is at least 13 Å across.", "The LO–TO splitting is from Born charges and ε∞ found by perturbation theory with PBEsol+U, on the crystal as relaxed in PBEsol+U, with a U of 3.9 eV on Mn, so the longitudinal modes and the highest frequency are less sure than the rest.", "The optical frequencies at Γ are without the shift of the longitudinal modes.", "The sums over the modes are given whether or not the crystal survives to each temperature, and leave out anharmonicity, thermal expansion and the spins' part.", "An instability between the calculated wavevectors could be missed, as could a weak one to a uniform strain.", "The Debye temperature is that of a Debye spectrum with the same mean frequency, and can lie far from the usual one, which rests on the sound waves.", "The dispersion's lines are in the reciprocal axes of the conventional cell, and run from Γ up to the wave that doubles the primitive cell. A point with * is interpolated, which is least sure for the lowest branches, and can make a real mode imaginary. At ζ = 0 the longitudinal modes have their shift for that direction.", "The remaining notes are on the crystal's structure and ground state.", "r²SCAN can choose the wrong magnetic order, or give one to a crystal that really has none."], "caution": "Some of these results are doubtful; see the notes after them.", "structure": {"cell": {"a": 6.953, "c": 7.541}, "sites": [["Mn", "2a", 0, 0, 0], ["C", "8j", 0.302, 0.302, 0.1504], ["N", "4f", 0.2372, 0.2372, 0], ["N", "8j", 0.3494, 0.3494, 0.2918]], "relaxed_in": "r²SCAN", "starting_structure": "a calculated one from the Materials Cloud three-dimensional crystals database, as copied in the data set Massive Atomic Diversity"}, "values": {"has_imaginary_modes": null, "highest_frequency_cm-1": 2334, "optical_frequencies_at_gamma_cm-1": [22, 45, 45, 85, 87, 88, 102, 102, 108, 114, 115, 115, 132, 132, 161, 161, 161, 175, 177, 188, 198, 198, 230, 230, 239, 239, 239, 252, 260, 290, 300, 506, 506, 509, 514, 522, 525, 526, 526, 527, 527, 531, 532, 681, 681, 684, 687, 979, 980, 980, 986, 1385, 1385, 1385, 1390, 2243, 2243, 2247, 2284, 2305, 2305, 2305, 2327], "highest_longitudinal_frequency_at_gamma_cm-1": 2334, "frequencies_at_zone_boundary_cm-1": {"M": [26, 26, 50, 50, 55, 55, 67, 67, 84, 84, 86, 86, 114, 114, 141, 141, 156, 156, 167, 167, 168, 168, 198, 198, 216, 216, 231, 231, 241, 241, 257, 257, 294, 294, 506, 506, 511, 511, 524, 524, 526, 526, 528, 528, 533, 533, 681, 681, 687, 687, 980, 980, 984, 984, 1385, 1385, 1387, 1387, 2245, 2245, 2261, 2261, 2307, 2307, 2320, 2320], "X": [47, 47, 49, 49, 55, 55, 77, 77, 87, 87, 87, 87, 117, 117, 120, 120, 152, 152, 166, 166, 178, 178, 199, 199, 216, 216, 231, 231, 253, 253, 254, 254, 295, 295, 506, 506, 510, 510, 524, 524, 526, 526, 529, 529, 531, 531, 681, 681, 686, 686, 981, 981, 983, 983, 1384, 1384, 1388, 1388, 2242, 2242, 2266, 2266, 2305, 2305, 2322, 2322], "A": [47, 47, 49, 49, 69, 69, 93, 93, 99, 99, 127, 127, 143, 143, 143, 143, 149, 149, 150, 150, 161, 161, 167, 167, 216, 216, 222, 222, 248, 248, 269, 269, 288, 288, 507, 507, 514, 514, 524, 524, 526, 526, 529, 529, 532, 532, 677, 677, 684, 684, 975, 975, 979, 979, 1388, 1388, 1391, 1391, 2257, 2257, 2274, 2274, 2305, 2305, 2322, 2322], "R": [49, 49, 56, 56, 69, 69, 81, 81, 111, 111, 111, 111, 136, 136, 143, 143, 148, 148, 152, 152, 167, 167, 187, 187, 204, 204, 224, 224, 252, 252, 269, 269, 284, 284, 510, 510, 511, 511, 524, 524, 525, 525, 530, 530, 531, 531, 677, 677, 684, 684, 976, 976, 978, 978, 1388, 1388, 1392, 1392, 2256, 2256, 2280, 2280, 2309, 2309, 2322, 2322], "Z": [51, 51, 66, 66, 70, 70, 87, 87, 99, 99, 106, 106, 144, 144, 150, 150, 154, 154, 156, 156, 162, 162, 163, 163, 216, 216, 223, 223, 247, 247, 268, 268, 290, 290, 507, 507, 514, 514, 523, 523, 526, 526, 527, 527, 532, 532, 677, 677, 684, 684, 974, 974, 979, 979, 1388, 1388, 1395, 1395, 2252, 2252, 2298, 2298, 2304, 2304, 2330, 2330]}, "dispersion_cm-1": {"(ζ, 0, 0)": {"ζ = 0": [0, 0, 0, 22, 45, 45, 85, 87, 88, 102, 104, 108, 114, 115, 115, 132, 132, 161, 161, 175, 177, 188, 190, 198, 198, 230, 233, 239, 239, 252, 258, 260, 290, 300, 506, 506, 509, 513, 522, 525, 526, 527, 527, 531, 531, 532, 681, 684, 684, 687, 979, 980, 983, 986, 1385, 1385, 1385, 1390, 2243, 2243, 2247, 2284, 2305, 2305, 2316, 2327], "ζ = 1/4*": [24, 31, 35, 41, 48, 50, 75, 86, 86, 88, 103, 103, 116, 119, 120, 121, 135, 162, 166, 168, 173, 188, 198, 199, 199, 229, 231, 232, 247, 252, 257, 258, 291, 298, 506, 506, 509, 513, 523, 525, 526, 526, 527, 531, 531, 532, 681, 682, 685, 687, 980, 981, 982, 985, 1384, 1385, 1386, 1389, 2242, 2243, 2253, 2278, 2305, 2305, 2318, 2325], "ζ = 1/2": [47, 47, 49, 49, 55, 55, 77, 77, 87, 87, 87, 87, 117, 117, 120, 120, 152, 152, 166, 166, 178, 178, 199, 199, 216, 216, 231, 231, 253, 253, 254, 254, 295, 295, 506, 506, 510, 510, 524, 524, 526, 526, 529, 529, 531, 531, 681, 681, 686, 686, 981, 981, 983, 983, 1384, 1384, 1388, 1388, 2242, 2242, 2266, 2266, 2305, 2305, 2322, 2322]}, "(ζ, ζ, 0)": {"ζ = 0": [0, 0, 0, 22, 45, 45, 85, 87, 88, 102, 104, 108, 114, 115, 115, 132, 132, 161, 161, 175, 177, 188, 190, 198, 198, 230, 233, 239, 239, 252, 258, 260, 290, 300, 506, 506, 509, 513, 522, 525, 526, 527, 527, 531, 531, 532, 681, 684, 684, 687, 979, 980, 983, 986, 1385, 1385, 1385, 1390, 2243, 2243, 2247, 2284, 2305, 2305, 2316, 2327], "ζ = 1/4*": [8, 38, 39, 47, 53, 68, 72, 77, 85, 86, 87, 98, 114, 120, 121, 131, 142, 159, 163, 171, 176, 180, 198, 199, 203, 225, 231, 240, 241, 251, 253, 259, 292, 297, 506, 506, 509, 512, 524, 525, 525, 526, 527, 530, 532, 532, 681, 681, 686, 687, 980, 980, 984, 985, 1384, 1385, 1386, 1389, 2242, 2244, 2255, 2274, 2306, 2306, 2318, 2324], "ζ = 1/2": [26, 26, 50, 50, 55, 55, 67, 67, 84, 84, 86, 86, 114, 114, 141, 141, 156, 156, 167, 167, 168, 168, 198, 198, 216, 216, 231, 231, 241, 241, 257, 257, 294, 294, 506, 506, 511, 511, 524, 524, 526, 526, 528, 528, 533, 533, 681, 681, 687, 687, 980, 980, 984, 984, 1385, 1385, 1387, 1387, 2245, 2245, 2261, 2261, 2307, 2307, 2320, 2320]}, "(0, 0, ζ)": {"ζ = 0": [0, 0, 0, 22, 45, 45, 85, 87, 88, 102, 102, 108, 114, 115, 115, 132, 132, 161, 161, 175, 176, 177, 188, 198, 198, 230, 230, 239, 239, 239, 252, 260, 300, 319, 506, 506, 509, 517, 522, 525, 526, 526, 527, 527, 531, 532, 681, 681, 684, 687, 979, 980, 980, 986, 1385, 1385, 1390, 1395, 2243, 2243, 2284, 2305, 2305, 2305, 2327, 2334], "ζ = 1/4*": [25, 25, 32, 72, 77, 77, 89, 92, 92, 102, 108, 111, 111, 117, 127, 131, 131, 156, 156, 168, 171, 174, 185, 185, 203, 225, 225, 242, 244, 252, 254, 254, 292, 311, 507, 507, 511, 517, 522, 524, 526, 526, 527, 527, 532, 532, 679, 679, 683, 685, 977, 977, 979, 983, 1386, 1386, 1392, 1395, 2248, 2248, 2288, 2304, 2305, 2305, 2328, 2333], "ζ = 1/2": [51, 51, 66, 66, 70, 70, 87, 87, 99, 99, 106, 106, 144, 144, 150, 150, 154, 154, 156, 156, 162, 162, 163, 163, 216, 216, 223, 223, 247, 247, 268, 268, 290, 290, 507, 507, 514, 514, 523, 523, 526, 526, 527, 527, 532, 532, 677, 677, 684, 684, 974, 974, 979, 979, 1388, 1388, 1395, 1395, 2252, 2252, 2298, 2298, 2304, 2304, 2330, 2330]}}, "density_of_states": {"bin_width_cm-1": 200, "percent_of_modes": [36, 15, 18, 6, 6, 0, 6, 0, 0, 0, 0, 12]}, "mean_frequency_cm-1": 636, "mean_frequency_by_element_cm-1": {"Mn": 169, "C": 837, "N": 580}, "debye_temperature_of_the_mean_frequency_K": 1220, "widest_gap_cm-1": 846, "branch_groups": [{"branches": 32, "range_cm-1": [0, 269], "kinetic_energy_percent": {"N": 64, "C": 19, "Mn": 17}}, {"branches": 2, "range_cm-1": [284, 319], "kinetic_energy_percent": {"N": 60, "Mn": 20, "C": 20}}, {"branches": 12, "range_cm-1": [506, 533], "kinetic_energy_percent": {"C": 74, "N": 26}}, {"branches": 4, "range_cm-1": [677, 687], "kinetic_energy_percent": {"C": 69, "N": 31}}, {"branches": 4, "range_cm-1": [974, 986], "kinetic_energy_percent": {"N": 83, "C": 17}}, {"branches": 4, "range_cm-1": [1384, 1395], "kinetic_energy_percent": {"N": 98}}, {"branches": 6, "range_cm-1": [2241, 2309], "kinetic_energy_percent": {"C": 65, "N": 35}}, {"branches": 2, "range_cm-1": [2316, 2334], "kinetic_energy_percent": {"C": 66, "N": 34}}], "zero_point_energy_meV_per_atom": 118.3, "vibrational_free_energy_meV_per_atom": {"50 K": 118, "100 K": 115, "200 K": 104, "298 K": 86, "600 K": 0, "1000 K": -162}, "vibrational_entropy_J_per_K_mol_atoms": {"50 K": 2.6, "100 K": 7.2, "200 K": 14.8, "298 K": 20.7, "600 K": 33.2, "1000 K": 44.0}, "isochoric_heat_capacity_J_per_K_mol_atoms": {"50 K": 4.4, "100 K": 8.8, "200 K": 13.3, "298 K": 16.0, "600 K": 19.9, "1000 K": 22.2}, "isochoric_specific_heat_at_298_K_J_per_g_K": 0.939, "mean_on_site_force_constant_N_per_m": {"Mn": 116, "C": 942, "N": 628}, "rms_displacement_along_one_axis_at_298_K_Å": null, "rms_displacement_along_one_axis_at_0_K_Å": null, "rms_displacement_by_axis_at_298_K_Å": null}, "ground_state": {"method": "r²SCAN", "program": "dft", "energy_above_hull_meV_per_atom": 301, "magnetic_order": "antiferromagnetic"}, "notes_on_the_results": {"notes": ["The zone's boundary is listed only where a wave doubles the cell. The softest mode there has 43% of its kinetic energy on N, 40% on Mn and 17% on C, and moves the atoms mostly perpendicular to c. Mn moves furthest.", "A mode at Γ or on the zone's boundary is too soft, beside the calculation's noise, to be sure of its frequency or that it's real, so the displacements are unsettled and may be far off, and the sums at 50 to 200 K are less sure than the rest.", "The forces are those of its calculated antiferromagnetic order at 0 K.", "The remaining notes are on the crystal's structure and ground state.", "Without a U, the gap in r²SCAN of a compound with moments on an open d shell can be several times too narrow."]}, "run_times": {"this_property": ["r²SCAN single point, 49 runs (spin-polarised): from 14 s (22 atoms, 4×4×4 k-mesh) to 54 s (44 atoms, 32 k-points) on 16 vCPUs (AMD EPYC), summing to 31 min.", "PBEsol+U single point (22 atoms, 36 k-points, spin-polarised): 10 s on 4 vCPUs (Intel Xeon 6975P-C).", "PBEsol+U single point (22 atoms, 96 k-points, spin-polarised): 19 s on 16 vCPUs (Intel Xeon).", "PBEsol+U relaxation (22 atoms, 36 k-points, spin-polarised, 7 steps): 31 s on 4 vCPUs (Intel Xeon Platinum 8488C).", "PBEsol+U single point with band energies, 3 runs (22 atoms, 96 k-points, spin-polarised): from 17 s (bands at 40 k-points) to 30 s (bands at 64 k-points) on 4 vCPUs, summing to 66 s.", "PBEsol+U DFPT permittivity and Born charges with their ground state (22 atoms, 36 k-points, spin-polarised): 30 s on one H100 GPU.", "phonopy, phonon spectrum and thermal properties from given force constants (22 atoms): 3 s on 4 vCPUs (AMD EPYC).", "phonopy, phonon density of states from given force constants (22 atoms): 2 s on 4 vCPUs (AMD EPYC).", "phonopy, phonon dispersion from given force constants (22 atoms): 2 s on 4 vCPUs (AMD EPYC).", "Together these used 8.4 vCPU-hours and 30 s of an H100."]}}